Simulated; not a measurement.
{"formula": "CaRhF6", "space_group": "C2/m", "property": "orbital make-up of the electronic states", "method": {"name": "r²SCAN, with Löwdin's projections of the states", "program": "our DFT code", "known_error": "In our tests on 61 crystals, our DFT code and VASP agreed within 0.05 eV on a centre and 1 point on a share nine times in ten, but another choice of orbitals often changes a share by 10 to 60% of itself, and typically moves a centre by 0.1 eV, or by 0.3 for an early metal's d and 0.7 for a metal's p."}, "notes": ["Our DFT code projects the states on free atoms' orbitals, made orthogonal by Löwdin's method, and our own script averages over energy, so counts and shares are approximate.", "A shell's centre is the mean energy of the middle 80% of its filled states, over all its element's atoms, and its marks are the means around their 10% and 90% points. Its count includes its share of the bonds, so a formally empty shell has one too.", "What a shell has below the lowest energy that is counted, as in the 2s bands of N, O and F, is left out, so its count can be short.", "Energies are from the valence-band top, and states are counted down to −12 eV. A shell may have gaps between its marks, so its centre is a mean and needn't be a level. Weight in a distant band can pull a mark far out, and the centre too.", "The shares of the highest filled and the lowest empty state are means over any states that are degenerate with them. Those within 0.3 eV can differ, since a flatter band nearby can outweigh that state.", "The rest of the states lies in shells that aren't named, such as most elements' outer s, or in no orbital, as between the atoms. Most metals' empty p shells aren't projected on, so their neighbours' counts and shares take in part of that weight.", "The empty d shell of Ca is projected on for the shares, and not for the counts.", "The d shell of Ca is wide enough to take in part of the neighbours' states, so its weight in the filled states can be too high.", "The remaining notes are on the crystal's structure and ground state.", "r²SCAN can choose the wrong magnetic order, or give one to a crystal that really has none."], "caution": "The crystal's structure or ground state is in some doubt; see the notes after the results.", "values": {"filled_shells": {"Rh 4d": {"electrons_per_atom": 6.6, "centre_eV": -3.31, "lower_mark_eV": -6.5, "upper_mark_eV": -0.1}, "F 2p": {"electrons_per_atom": 5.6, "centre_eV": -3.64, "lower_mark_eV": -5.7, "upper_mark_eV": -2.0}}, "shares_within_0.3_eV_of_the_valence_band_top_percent": {"Rh 4d": 61, "F 2p": 37, "Ca 3d": 1, "the rest": 1}, "shares_within_0.3_eV_of_the_conduction_band_bottom_percent": {"Rh 4d": 68, "F 2p": 30, "Ca 3d": 1, "the rest": 1}, "shares_of_the_highest_filled_state_percent": {"Rh 4d": 59, "F 2p": 39, "Ca 3d": 1, "the rest": 1}, "shares_of_the_lowest_empty_state_percent": {"Rh 4d": 68, "F 2p": 29, "Ca 3d": 2, "the rest": 1}}, "structure": {"cell": {"a": 9.733, "b": 5.849, "c": 5.594, "beta": 125.82}, "sites": [["Ca", "2a", 0, 0, 0], ["Rh", "2d", 0, 0.5, 0.5], ["F", "4i", 0.27, 0, 0.3917], ["F", "8j", 0.0613, 0.2708, 0.7856]], "relaxed_in": "r²SCAN", "starting_structure": "a calculated one from the Alexandria database"}, "ground_state": {"method": "r²SCAN", "program": "our DFT code", "energy_above_hull_meV_per_atom": 7, "magnetic_order": "antiferromagnetic"}, "notes_on_the_results": {"notes": ["The remaining notes are on the crystal's structure and ground state.", "The crystal's relaxation moved far from the starting structure.", "The crystal lies 7 meV per atom above another structure of this formula, one from the Materials Project in space group R-3.", "Without a U, the gap in r²SCAN of a compound with moments on an open d shell can be several times too narrow.", "The ground state leaves out spin–orbit coupling, which is strong on Rh, and can change or remove the moments, and with them the order and any gap."]}, "run_times": {"this_property": ["Our DFT code, r²SCAN single point with density of states, 2 runs (16 atoms, 100 k-points, 700-point k-mesh for the density of states, spin-polarised): 1.7 to 1.8 min each on 16 vCPUs (AMD EPYC).", "Of these, the runs added for the analysis of the shells (methods run: r²SCAN) used 27 vCPU-minutes.", "Of these, the runs added for the analysis of the band edges (methods run: r²SCAN) used 28 vCPU-minutes.", "A calculation may also rest on runs that weren't added for it."]}}